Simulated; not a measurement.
{"material": "SrNbO3", "space_group": "Pnma (62)", "method": "Plane-wave PAW DFT in our DFT code, on a perfect, fully ordered crystal, which may really be disordered, or stable only at another pressure or temperature. The main method, r²SCAN, relaxed it at 0 K within its space group, and searched its primitive cell for a lower electronic or magnetic state. Its Fermi surface is in r²SCAN, PBEsol, LAK (the meta-GGA of Lebeda, Aschebrock and Kümmel), HSE06 and r²SCAN with spin–orbit coupling, all from that structure and any moments, with no further search. Spin–orbit coupling is left out unless it's named. The interpolated bands were cut into sheets at a row of energies, for a thermal mean at 295 K, and Chambers's formula was summed over the electrons' semiclassical orbits on them, without magnetic breakdown. Except in any section on phonons, the scattering isn't calculated. Every state is assumed to have either the same mean free path λ or the same relaxation time, whose size then cancels from the weak-field Hall coefficient. In r²SCAN, PBEsol, LAK, HSE06 and r²SCAN with spin–orbit coupling the sheets are the program's coarser ones, since the run with the usual ones failed. The Hall tensors for assumed scattering in r²SCAN, PBEsol, LAK, HSE06 and r²SCAN with spin–orbit coupling, at 295 K, and any bands' parts of them, come instead from further runs, in which our own code summed the weak-field limit of Chambers's formula over the sheets' triangles, with no orbits. Those sheets were cut at the usual accuracy, though in r²SCAN, PBEsol, LAK, HSE06 and r²SCAN with spin–orbit coupling without the program's optional refinement.", "definitions": "The Hall tensor R is that of E = (R B) × J, and is negative for electrons. Its mean is a third of its trace. The Hall density is 1/|eR|, from that mean, and counts the carriers only for a single round pocket. ρλ is the resistivity times an equal path, and its mean is that of the mean conductivity. The Hall mobility is the size of the mean R over the mean resistivity, so in an anisotropic metal it mixes directions. It's left out where the anisotropy is extreme, or puts it above the mobility for every choice of axes. The ballistic conductance is per area of the named plane. x lies along a, y in the plane of a and b, and z at right angles to both.", "tests": "Our tests, as shares of a Hall tensor's largest component (or of 0.5e-10 m³/C, if that is more), for assumed scattering: in the main method, finer meshes and sheets moved about 4,000 metals' tensors at 0 K by a median 0.3%, about one in 100 by over 10%, and the worst by 56%. Our own sum over the triangles stands in for the orbits where the usual sheets failed, where ρλ differs over tenfold between directions, or where the tensors at 0 and 295 K lie very far apart. In PBEsol, VASP with BoltzTraP2 repeated 131 cells of up to 8 atoms within a median 2.5% for equal paths and 5% for equal times, though a tenth were over about 20% off, and the worst 73%. The finer settings moved the mean transverse magnetoresistance at 100 T nm by a median 0.3% of itself and up to 20%, where it's over 0.001%. HSE06's k-mesh is twice as coarse as the others', and neither it nor the phonons' meshes were tested.", "lab_check": "Our Hall coefficients missed their lab check, which was fixed beforehand for equal paths. In 15 nonmagnetic compounds at room temperature, two of them silicides and none an aluminide, the main method's differed from the measured ones by a median 59%, with one sign wrong, and 5 of 14 elements' signs were wrong too. For equal times the compounds' differed by 57%, with no sign wrong. With the phonons' own scattering they differed by 39%, with no sign wrong, in the 14 that gave a value. Most of the measurements are of films or were read off figures, and three doubtful ones were left out. Other studies of three of our worst misses, which we looked for only afterwards, differ from those used by up to tenfold and lie nearer to ours, so these figures may overstate our errors up to twofold.", "doubts": ["Some of these results are doubtful; see the notes after them."], "with_the_phonons'_scattering": "Its phonons weren't calculated, so its stability is unchecked too.", "Hall_coefficient_at_295_K_for_assumed_scattering_1e-10_m3_C": {"r²SCAN": {"equal_mean_free_paths": {"field along a": -3.05, "field along b": -3.12, "field along c": -3.01, "mean": -3.06}, "equal_relaxation_times": {"field along a": -3.02, "field along b": -2.93, "field along c": -2.98, "mean": -2.97}}, "PBEsol": {"equal_mean_free_paths": {"field along a": -3.06, "field along b": -3.12, "field along c": -3.01, "mean": -3.06}, "equal_relaxation_times": {"field along a": -3.0, "field along b": -2.91, "field along c": -2.96, "mean": -2.96}}, "LAK": {"equal_mean_free_paths": {"field along a": -3.04, "field along b": -3.12, "field along c": -3.01, "mean": -3.06}, "equal_relaxation_times": {"field along a": -3.01, "field along b": -2.93, "field along c": -2.98, "mean": -2.98}}, "HSE06": {"equal_mean_free_paths": {"field along a": -3.05, "field along b": -3.13, "field along c": -3.02, "mean": -3.07}, "equal_relaxation_times": {"field along a": -3.01, "field along b": -2.94, "field along c": -2.98, "mean": -2.98}}, "r²SCAN with spin–orbit coupling": {"equal_mean_free_paths": {"field along a": -3.03, "field along b": -3.14, "field along c": -3.01, "mean": -3.06}, "equal_relaxation_times": {"field along a": -3.01, "field along b": -2.99, "field along c": -2.99, "mean": -3.0}}}, "its_mean_for_equal_paths": {"sign": "All 5 methods with a value have it negative, though they share that assumption.", "range_across_methods_1e-10_m3_C": 0.01, "as_percent_of_their_mean_size": 0.33}, "from_that_mean": {"r²SCAN": {"sign": "as of electrons", "Hall_density_1e22_per_cm3": 2.04, "Hall_density_per_atom": 0.267, "Hall_mobility_for_each_nm_of_path_cm2_V_s": 2.07}, "PBEsol": {"sign": "as of electrons", "Hall_density_1e22_per_cm3": 2.04, "Hall_density_per_atom": 0.266, "Hall_mobility_for_each_nm_of_path_cm2_V_s": 2.07}, "LAK": {"sign": "as of electrons", "Hall_density_1e22_per_cm3": 2.04, "Hall_density_per_atom": 0.267, "Hall_mobility_for_each_nm_of_path_cm2_V_s": 2.07}, "HSE06": {"sign": "as of electrons", "Hall_density_1e22_per_cm3": 2.04, "Hall_density_per_atom": 0.266, "Hall_mobility_for_each_nm_of_path_cm2_V_s": 2.06}, "r²SCAN with spin–orbit coupling": {"sign": "as of electrons", "Hall_density_1e22_per_cm3": 2.04, "Hall_density_per_atom": 0.267, "Hall_mobility_for_each_nm_of_path_cm2_V_s": 2.05}}, "by_band_in_r²SCAN_for_equal_paths": {"about": "The bands near the Fermi level, upwards in energy, but for those with next to no part. Two that a screw axis sticks together on a face of the zone count as one.", "bands": [{"percent_of_the_conductivity": 59.9, "part_of_the_mean_Hall_coefficient_1e-10_m3_C": -0.76}, {"percent_of_the_conductivity": 40.0, "part_of_the_mean_Hall_coefficient_1e-10_m3_C": -2.28}, {"percent_of_the_conductivity": 0.1, "part_of_the_mean_Hall_coefficient_1e-10_m3_C": -0.023}]}, "magnetoresistance": {"about": "The rise of the resistivity in a field, in % and to no finer than 0.001, for equal paths. It depends only on the field times the path. A mean is over fields and currents along x, y and z. These values have no lab check.", "transverse_mean": {"r²SCAN": {"100 T nm": 0.49, "1000 T nm": 13.0}, "PBEsol": {"100 T nm": 0.47, "1000 T nm": 12.0}, "LAK": {"100 T nm": 0.51, "1000 T nm": 13.0}, "HSE06": {"100 T nm": 0.46, "1000 T nm": 12.0}, "r²SCAN with spin–orbit coupling": {"100 T nm": 1.0, "1000 T nm": 18.0}}, "longitudinal_mean": {"r²SCAN": {"100 T nm": 0.23, "1000 T nm": 6.7}, "PBEsol": {"100 T nm": 0.22, "1000 T nm": 6.6}, "LAK": {"100 T nm": 0.24, "1000 T nm": 6.8}, "HSE06": {"100 T nm": 0.21, "1000 T nm": 6.6}, "r²SCAN with spin–orbit coupling": {"100 T nm": 0.17, "1000 T nm": 3.9}}, "in_r²SCAN_at_100_T_nm": {"field along x": {"current along x": 0.24, "current along y": 0.69, "current along z": 0.32}, "field along y": {"current along x": 0.46, "current along y": 0.21, "current along z": 0.36}, "field along z": {"current along x": 0.38, "current along y": 0.76, "current along z": 0.25}}}, "Fermi_surface": {"r²SCAN": {"rho_lambda_1e-16_ohm_m2": {"along a": 14.6, "along b": 14.9, "along c": 14.9, "mean": 14.8}, "mean_speed_1e5_m_s": 6.57, "ballistic_conductance_1e15_S_m2": {"(001)": 0.513, "(100)": 0.518, "(010)": 0.445, "(110)": 0.533, "(101)": 0.451, "(011)": 0.53, "(111)": 0.499}}, "PBEsol": {"rho_lambda_1e-16_ohm_m2": {"along a": 14.7, "along b": 14.9, "along c": 14.9, "mean": 14.8}, "mean_speed_1e5_m_s": 6.61, "ballistic_conductance_1e15_S_m2": {"(001)": 0.512, "(100)": 0.517, "(010)": 0.444, "(110)": 0.534, "(101)": 0.451, "(011)": 0.531, "(111)": 0.499}}, "LAK": {"rho_lambda_1e-16_ohm_m2": {"along a": 14.6, "along b": 14.9, "along c": 14.9, "mean": 14.8}, "mean_speed_1e5_m_s": 6.39, "ballistic_conductance_1e15_S_m2": {"(001)": 0.513, "(100)": 0.519, "(010)": 0.445, "(110)": 0.533, "(101)": 0.452, "(011)": 0.53, "(111)": 0.5}}, "HSE06": {"rho_lambda_1e-16_ohm_m2": {"along a": 14.7, "along b": 15.0, "along c": 14.9, "mean": 14.9}, "mean_speed_1e5_m_s": 7.64, "ballistic_conductance_1e15_S_m2": {"(001)": 0.512, "(100)": 0.518, "(010)": 0.444, "(110)": 0.532, "(101)": 0.451, "(011)": 0.528, "(111)": 0.498}}, "r²SCAN with spin–orbit coupling": {"rho_lambda_1e-16_ohm_m2": {"along a": 14.8, "along b": 15.0, "along c": 15.0, "mean": 14.9}, "mean_speed_1e5_m_s": 6.52, "ballistic_conductance_1e15_S_m2": {"(001)": 0.508, "(100)": 0.512, "(010)": 0.443, "(110)": 0.53, "(101)": 0.45, "(011)": 0.527, "(111)": 0.495}}}, "at_0_K": {"Hall_coefficient_1e-10_m3_C": {"r²SCAN": {"equal_mean_free_paths": {"field along a": -3.06, "field along b": -3.12, "field along c": -3.03, "mean": -3.07}, "equal_relaxation_times": {"field along a": -3.02, "field along b": -2.92, "field along c": -2.98, "mean": -2.97}}}, "largest_change_of_a_component_with_finer_meshes_and_sheets_in_r²SCAN": {"equal_mean_free_paths": {"1e-10_m3_C": 0.003, "percent_of_the_largest_component": 0.1}, "equal_relaxation_times": {"1e-10_m3_C": 0.003, "percent_of_the_largest_component": 0.1}}}, "copper_calculated_likewise": {"Hall_coefficient_at_295_K_1e-10_m3_C": {"with_the_phonons'_scattering": {"r²SCAN": -0.399, "PBEsol": -0.389, "RPBE": -0.477}, "equal_mean_free_paths": {"r²SCAN": -0.357, "PBEsol": -0.358, "LAK": -0.35, "HSE06": -0.375}, "equal_relaxation_times": {"r²SCAN": -0.452, "PBEsol": -0.453, "LAK": -0.444, "HSE06": -0.472}}, "transverse_magnetoresistance_at_100_T_nm_percent": {"r²SCAN": 0.027, "PBEsol": 0.027, "LAK": 0.027, "HSE06": 0.028}}, "structure_in_r²SCAN": {"conventional_cell": {"lengths_A": [5.6876, 8.0774, 5.6937], "angles_deg": [90.0, 90.0, 90.0]}, "primitive_vectors_A": [[5.6876, 0.0, 0.0], [0.0, 8.0774, 0.0], [0.0, 0.0, 5.6937]], "fractional_sites": [["Sr", 0.0116, 0.25, 0.5003], ["Sr", 0.4884, 0.75, 0.0003], ["Sr", 0.9884, 0.75, 0.4997], ["Sr", 0.5116, 0.25, 0.9997], ["Nb", 0.0, 0.0, 0.0], ["Nb", 0.5, 0.0, 0.5], ["Nb", 0.0, 0.5, 0.0], ["Nb", 0.5, 0.5, 0.5], ["O", 0.4966, 0.25, 0.468], ["O", 0.0034, 0.75, 0.968], ["O", 0.5034, 0.75, 0.532], ["O", 0.9966, 0.25, 0.032], ["O", 0.2249, 0.5162, 0.2751], ["O", 0.2751, 0.4838, 0.7751], ["O", 0.7751, 0.0162, 0.7249], ["O", 0.7249, 0.9838, 0.2249], ["O", 0.7751, 0.4838, 0.7249], ["O", 0.7249, 0.5162, 0.2249], ["O", 0.2249, 0.9838, 0.2751], ["O", 0.2751, 0.0162, 0.7751]]}, "notes_on_the_results": {"doubts": ["In HSE06 the program warned of a possible lower state, with a gap or unpaired spins, though true metals can get that warning too. None was searched for."]}, "run_times": ["r²SCAN relaxation of the crystal, with a search for lower electronic states, in our DFT code (20 atoms): 917 s on 32 vCPUs (AMD EPYC 9755).", "r²SCAN Fermi sheets at 295 K, with their orbits in a magnetic field, in our DFT code, in which at least one calculation stopped for want of memory: 208 s on 16 vCPUs (Intel Xeon).", "r²SCAN Fermi sheets at 295 K, with their orbits in a magnetic field, in our DFT code (20 atoms): 277 s on 16 vCPUs (Intel Xeon).", "r²SCAN Fermi sheets at 0 K, with their orbits in a magnetic field, in our DFT code, 2 runs (20 atoms): 132 to 322 s each on 16 vCPUs (Intel Xeon).", "PBEsol Fermi sheets at 295 K, with their orbits in a magnetic field, in our DFT code, in which at least one calculation stopped for want of memory: 112 s on 16 vCPUs (AMD EPYC).", "PBEsol Fermi sheets at 295 K, with their orbits in a magnetic field, in our DFT code (20 atoms): 429 s on 16 vCPUs (Intel Xeon).", "LAK Fermi sheets at 295 K, with their orbits in a magnetic field, in our DFT code, in which at least one calculation stopped for want of memory: 120 s on 16 vCPUs (AMD EPYC).", "LAK Fermi sheets at 295 K, with their orbits in a magnetic field, in our DFT code (20 atoms): 437 s on 16 vCPUs (Intel Xeon).", "HSE06 Fermi sheets at 295 K, with their orbits in a magnetic field, in our DFT code, in which at least one calculation stopped for want of memory: 820 s on 16 vCPUs (Intel Xeon).", "HSE06 Fermi sheets at 295 K, with their orbits in a magnetic field, in our DFT code (20 atoms): 317 s on 16 vCPUs (AMD EPYC).", "r²SCAN with spin–orbit coupling Fermi sheets at 295 K, with their orbits in a magnetic field, in our DFT code, in which at least one calculation stopped for want of memory, 2 runs: 337 to 1,121 s each on 16 vCPUs (AMD EPYC, Intel Xeon).", "r²SCAN with spin–orbit coupling Fermi sheets at 295 K, with their orbits in a magnetic field, in our DFT code (20 atoms): 382 s on 32 vCPUs (Intel Xeon).", "r²SCAN Fermi sheets at 295 K, for the sum over their triangles, in our DFT code, in which at least one calculation stopped for want of memory: 151 s on 16 vCPUs (AMD EPYC).", "r²SCAN Fermi sheets at 295 K, for the sum over their triangles, in our DFT code (20 atoms): 101 s on 32 vCPUs (AMD EPYC).", "PBEsol Fermi sheets at 295 K, for the sum over their triangles, in our DFT code (20 atoms): 305 s on 16 vCPUs (Intel Xeon).", "LAK Fermi sheets at 295 K, for the sum over their triangles, in our DFT code, in which at least one calculation stopped for want of memory: 177 s on 16 vCPUs (AMD EPYC).", "LAK Fermi sheets at 295 K, for the sum over their triangles, in our DFT code (20 atoms): 152 s on 32 vCPUs (AMD EPYC).", "HSE06 Fermi sheets at 295 K, for the sum over their triangles, in our DFT code, in which at least one calculation stopped for want of memory: 374 s on 16 vCPUs (AMD EPYC).", "HSE06 Fermi sheets at 295 K, for the sum over their triangles, in our DFT code (20 atoms): 210 s on 32 vCPUs (AMD EPYC).", "r²SCAN with spin–orbit coupling Fermi sheets at 295 K, for the sum over their triangles, in our DFT code, in which at least one calculation stopped for want of memory: 627 s on 16 vCPUs (Intel Xeon).", "r²SCAN with spin–orbit coupling Fermi sheets at 295 K, for the sum over their triangles, in our DFT code, in which at least one calculation stopped for want of memory: 186 s on 32 vCPUs (AMD EPYC).", "r²SCAN with spin–orbit coupling Fermi sheets at 295 K, for the sum over their triangles, in our DFT code (20 atoms): 363 s on 32 vCPUs (AMD EPYC)."]}